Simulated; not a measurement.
{"formula": "PrCr2Si2C", "space_group": "P4/mmm", "property": "optical response and colour of a metal", "method": {"name": "r²SCAN", "program": "our DFT code", "known_error": "In our tests on 21 metals, its reflectance near 633 nm missed the measured one by 4 percentage points in the median, but by 19 to 28 in copper, TiN and AuAl₂, and in an earlier test by 38 in VN."}, "notes": ["The spectrum is that of independent particles, without local fields or spin–orbit coupling. The free electrons' damping isn't calculated, but taken as 0.1 eV. The transitions between bands are smeared by 0.1 eV, and their lifetimes, which would smooth peaks and dips, are left out.", "A reflectance is a flat surface's at normal incidence, and the colour is that of its mirror reflection in daylight. They and ε are means over polarisations. The film is free-standing and has that mean ε, and the sunlight is AM1.5G. The sphere is far smaller than the wavelength, and a value for a range is a mean over photon energy.", "These are the figures of the magnetic order that is given, and can change much with that order. The plasma energy and colour can be far off if the moments are false. The 4f electrons of Pr are held in the core, so every transition from or to them is missing.", "The lowest plasmon is taken as the first energy at which ε₁ rises through zero with an ε₂ under 2, or under 5 if that zero is sharp. The strongest peak of energy loss can lie far higher. Over 8 eV ε₁ often grazes zero, so the plasmon can be many eV wide, and another zero could have counted. Its energy hasn't been tested against measurement.", "The remaining notes are on the crystal's structure and ground state.", "Pr is calculated as trivalent, with its 4f electrons held in the core, so their moment and levels are left out. Its PAW file is pslibrary's, regenerated with an added f projector that was set by agreement with VASP.", "r²SCAN puts the magnetic metals Cr, Fe and Co too low in energy beside many of their compounds, so one that has been made can seem unstable, most of all where that element is among its competing phases.", "r²SCAN can give a metal moments that are too large, or that the real one lacks, and can choose the wrong order."], "values": {"unscreened_plasma_energy_of_free_electrons_eV": 2.33, "least_unscreened_plasma_energy_over_polarisations_eV": 2.14, "polarisation_of_plasmon_and_onset": "across c", "lowest_plasmon_eV": 16.96, "interband_onset_eV": null, "reflectance_percent": {"450 nm": 47, "550 nm": 48, "633 nm": 45, "650 nm": 46}, "permittivity_at_633_nm": {"ε1": 7.1, "ε2": 16}, "interband_ε2": {"0.5 eV": 54, "0.75 eV": 44, "1 eV": 32, "1.25 eV": 25, "1.5 eV": 20, "2 eV": 16, "3 eV": 15, "5 eV": 11}, "colour_CIELAB": {"L*": 75, "a*": -2, "b*": 0, "C*": 2}, "sunlight_absorbed_by_an_opaque_piece_percent": 48, "daylight_through_a_10_nm_film_percent": 24, "width_of_hyperbolic_range_eV": 0.0, "absorption_of_a_small_sphere_in_water_um2_per_um3": {"400 to 700 nm": 13, "700 to 1350 nm": 5.6}, "mean_interband_ε2_from_800_to_2500_nm": 34}, "structure": {"cell": {"a": 3.997, "c": 5.521}, "sites": [["Pr", "1a", 0, 0, 0], ["Cr", "2e", 0, 0.5, 0.5], ["Si", "2h", 0.5, 0.5, 0.2259], ["C", "1b", 0, 0, 0.5]], "relaxed_in": "r²SCAN", "starting_structure": "a calculated one from the Materials Project"}, "ground_state": {"method": "r²SCAN", "program": "our DFT code", "energy_above_hull_meV_per_atom": 34, "magnetic_order_without_4f_moments": "antiferromagnetic"}, "notes_on_the_results": {"notes": ["The free electrons' plasma energy is 2.33 eV (2.4 across c and 2.1 along c). The plasmon is given for light polarised across c, where the crystal conducts best. That polarisation's ε₁ first rises through zero at 0.53 eV, but with an ε₂ of 44 that is too damped to count as a plasmon. The lowest zero that is sharp, or has little loss, is the plasmon at 16.96 eV.", "For light polarised across c, the ε₂ of the transitions between bands is already over 1 at 0.3 eV, the lowest energy that is looked at, so no onset is given. A clear window, in which it stays under 1 just above the plasmon, is looked for only where the plasmon lies under 5 eV.", "At 633 nm, depending on the polarisation, it reflects 43% across c and 49% along c, a contrast of 6 points.", "The absorption of a small sphere of it in water has no strong, clear peak between 0.5 and 5 eV, but rises to 46 μm² per μm³ by 5 eV. The sphere's plasmon needs ε₁ near −3.5 and a small ε₂.", "From 4.52 eV to 4.94 eV, ε₁ is negative for one polarisation and positive for another, and that is the widest of several such stretches. But to count as hyperbolic it has to be larger in size than ε₂ in both, and no such range is 0.05 eV wide. Within that stretch it comes nearest at 4.80 eV, where ε is −2.0 + 12i across c and 2.7 + 12i along c."]}, "run_times": {"this_property": ["Our DFT code, r²SCAN single point with independent-particle optics (12 atoms, 486 k-points, 85 empty bands, spin-polarised): 9.4 min on 16 vCPUs (AMD EPYC)."]}}